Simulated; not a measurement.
{"material": "Sb(0001) on ZrO₂(111) (baddeleyite structure)", "family": "metal films on oxides and halides", "design": {"metal": "Sb(0001)", "substrate": "ZrO2(111)"}, "interface": "Sb(0001) on ZrO₂(111) (baddeleyite structure)", "metal_structure": "α-arsenic", "model": "A clean film on a clean face, at 0 K. It is strained to a common cell with at least six of its atoms to a layer, and never to a smaller one or a multiple of that, even where the two lattices match, so it usually meets the face at many different sites. The work of adhesion is the work to part them, or twice the metal's surface energy if that is less. The contact angle follows from it by the Young–Dupré equation.", "method": "r²SCAN+rVV10 with PAW at 450 eV, in the DFT code. The learned potential PET-MAD searched for the face's reconstruction and the film's placing, and DFT relaxed the lowest that it found, with the ceramic's lower half held and the film's outer layers rigid. There is no dipole correction. Each material's crystal and surface energy, and an insulator's band edges, were calculated once beforehand, and aren't among this design's timed runs.", "check_against_measurements": {"summary": "The work of adhesion was compared with published wetting, mostly read at second hand (Harding 1970, Ogino 1973, Li 1992, Gladkikh 2015, and others). Nearly all is of liquid drops, whose works were divided by 0.78, the median ratio of the liquids' measured tensions to the calculated surface energies. On 46 pairs, changes were 0.73 J/m² off, against 0.84 for predicting none, but changes of substrate alone were no better than predicting none, and Fe, Co and Ni on silica came out about 1 J/m² too low. So the least change is supported only for a change of metal. A single contact angle, fitted to all pairs, does better, at 0.60. Pairs that reacted in the laboratory were left out, though some are allowed here, such as Ti on MgO. The angle was not scored, and the height and the barrier are unchecked. Three pairs that were found later, on Y₂O₃ and BaTiO₃, were missed by 0.4 to 0.6 J/m², and leave those figures nearly as they are. Only 16 of the listed crystals were compared, so the rest are unchecked, as are films of Sb, Bi and compounds.", "properties": {"work of adhesion": {"bar": "missed, with an error in a change of 0.73 J/m² where at most 0.45 was allowed, and 73% of signs right where 80% were needed", "least_change_taken_as_resolved": "0.8 J/m²"}}, "failed": {"a work of adhesion's change between two substrates": "an error in a change of 0.68 J/m², against a bar of 0.45 and 0.60 for predicting no change"}}, "known_limit": "The work to part is the strained film's, while the metal's surface energy is the unstrained one. The contact angle, the cap on the work of adhesion and any interface energy therefore mix the two, and may be biased where the strain changes the film's area by over 5%, as it does in this cell. The size of that bias wasn't calculated.", "warnings": ["To fit the cell, the film is strained by over 7% in one direction, far more than a thick film would hold. The work to part is that strained film's, while the metal's surface energy, which sets the contact angle and caps the work of adhesion, is the unstrained one."], "work_of_adhesion_J_per_m2": 0.32, "work_to_part_J_per_m2": 0.32, "work_to_part_before_sides_relax_J_per_m2": 0.37, "work_to_part_by_PET_MAD_J_per_m2": 0.13, "given_back_as_sides_relax_J_per_m2": {"film": 0.03, "ceramic": 0.01}, "contact_angle_degrees": 85, "metal_surface_energy_J_per_m2": 0.3, "ceramic_surface_energy_mean_of_both_faces_J_per_m2": 1.57, "first_layer_above_highest_ceramic_atom_angstrom": 2.56, "first_layer_to_nearest_ceramic_atom": {"Sb–O": {"least_angstrom": 2.93, "mean_angstrom": 3.3, "film_atoms": 10, "film_atoms_near_the_least": 5, "near_means_within_angstrom": 0.35}, "Sb–Zr": {"least_angstrom": 3.51, "mean_angstrom": 3.9, "film_atoms": 10, "film_atoms_near_the_least": 4, "near_means_within_angstrom": 0.35}}, "in_the_top_angstrom_of_a_cell_of_the_bare_face": "4 O and 1 Zr", "area_angstrom2": 148.3, "film_principal_strains": [0.0106, -0.0956], "angle_as_laid_between_film_shortest_in_plane_bond_and_face_shortest_repeat_degrees": 27.6, "k_mesh": [4, 2, 1], "electron_barrier_with_HSE06_edges_eV": 1.67, "ceramic_HSE06_gap_on_its_mesh_eV": 5.23, "barrier_range_over_the_middle_atoms_eV": 0.82, "barrier_definition": "The bulk's HSE06 conduction edge, lined up on the electrostatic potential at the slab's middle atoms, less the slab's r²SCAN+rVV10 Fermi level. The range is the span of those atoms' line-ups. That span is between single sites of a thin, relaxed slab, and isn't the mean's error. In 173 test designs the innermost atoms alone moved the mean by at most about 0.25 eV.", "bulk_HSE06_and_r2SCAN_edges_seconds_on_16_CPUs": 103, "crystals": ["ZrO₂ is indexed in P21/c, with a = 5.131 Å, b = 5.232 Å, c = 5.290 Å, β = 99.2°, as DFT relaxed it.", "Sb is indexed in R-3m, with a = 4.328 Å, c = 11.344 Å, as DFT relaxed it. It started from the Crystallography Open Database's entry 9009655, which PET-MAD relaxed first."], "structure_relaxed_by_PET_MAD": {"cell_angstrom": [[7.328, 0.0, 0.0], [-2.103, 20.23, 0.0], [0.0, 0.0, 31.283]], "elements": ["O", "O", "O", "O", "O", "O", "O", "O", "O", "O", "O", "O", "Zr", "Zr", "Zr", "Zr", "Zr", "Zr", "Zr", "Zr", "Zr", "Zr", "Zr", "Zr", "O", "O", "O", "O", "O", "O", "O", "O", "O", "O", "O", "O", "O", "O", "O", "O", "O", "O", "O", "O", "O", "O", "O", "O", "Zr", "Zr", "Zr", "Zr", "Zr", "Zr", "Zr", "Zr", "Zr", "Zr", "Zr", "Zr", "O", "O", "O", "O", "O", "O", "O", "O", "O", "O", "O", "O", "O", "O", "O", "O", "O", "O", "O", "O", "O", "O", "O", "O", "Zr", "Zr", "Zr", "Zr", "Zr", "Zr", "Zr", "Zr", "Zr", "Zr", "Zr", "Zr", "O", "O", "O", "O", "O", "O", "O", "O", "O", "O", "O", "O", "Sb", "Sb", "Sb", "Sb", "Sb", "Sb", "Sb", "Sb", "Sb", "Sb", "Sb", "Sb", "Sb", "Sb", "Sb", "Sb", "Sb", "Sb", "Sb", "Sb", "Sb", "Sb", "Sb", "Sb", "Sb", "Sb", "Sb", "Sb", "Sb", "Sb", "Sb", "Sb", "Sb", "Sb", "Sb", "Sb", "Sb", "Sb", "Sb", "Sb", "Sb", "Sb", "Sb", "Sb", "Sb", "Sb", "Sb", "Sb", "Sb", "Sb", "Sb", "Sb", "Sb", "Sb", "Sb", "Sb", "Sb", "Sb", "Sb", "Sb"], "positions_angstrom": [[3.321, 3.567, 5.5], [0.177, 10.31, 5.5], [4.361, 17.054, 5.5], [6.253, 2.902, 5.769], [3.109, 9.646, 5.769], [-0.035, 16.389, 5.769], [1.007, 5.459, 5.839], [5.191, 12.203, 5.839], [2.047, 18.946, 5.839], [4.826, 6.27, 6.024], [1.682, 13.013, 6.024], [-1.461, 19.757, 6.024], [2.987, 5.273, 6.437], [-0.157, 12.016, 6.437], [4.027, 18.76, 6.437], [6.577, 4.881, 6.503], [3.433, 11.625, 6.503], [0.289, 18.368, 6.503], [4.346, 2.312, 6.693], [1.203, 9.055, 6.693], [5.387, 15.798, 6.693], [0.361, 1.599, 6.773], [4.546, 8.342, 6.773], [1.402, 15.086, 6.773], [5.783, 0.697, 7.093], [2.639, 7.441, 7.093], [-0.505, 14.184, 7.093], [2.43, 1.574, 7.156], [-0.713, 8.318, 7.156], [3.471, 15.061, 7.156], [4.626, 4.116, 7.619], [1.482, 10.86, 7.619], [-1.661, 17.603, 7.619], [0.308, 3.471, 7.751], [4.493, 10.214, 7.751], [1.349, 16.958, 7.751], [-0.534, 5.826, 8.326], [3.65, 12.57, 8.326], [0.506, 19.313, 8.326], [2.45, 5.175, 8.499], [-0.694, 11.918, 8.499], [3.491, 18.662, 8.499], [0.43, 0.945, 8.73], [4.614, 7.689, 8.73], [1.47, 14.432, 8.73], [4.364, 1.859, 8.908], [1.22, 8.602, 8.908], [5.405, 15.346, 8.908], [2.452, 0.882, 9.282], [-0.692, 7.625, 9.282], [3.492, 14.368, 9.282], [5.877, 0.402, 9.359], [2.733, 7.146, 9.359], [-0.41, 13.889, 9.359], [0.571, 4.445, 9.516], [4.755, 11.188, 9.516], [1.612, 17.932, 9.516], [4.0, 3.96, 9.65], [0.861, 10.707, 9.657], [5.038, 17.453, 9.649], [2.145, 2.972, 9.987], [6.328, 9.72, 9.99], [3.179, 16.46, 9.982], [6.029, 3.906, 10.187], [2.894, 10.644, 10.199], [-0.263, 17.396, 10.189], [0.854, 6.411, 10.386], [5.036, 13.151, 10.396], [1.892, 19.894, 10.395], [3.828, 5.768, 10.576], [0.686, 12.515, 10.583], [4.857, 19.251, 10.589], [6.151, 1.382, 11.159], [3.003, 8.122, 11.16], [-0.125, 14.871, 11.15], [1.805, 0.726, 11.272], [5.997, 7.472, 11.275], [2.856, 14.221, 11.279], [4.03, 3.283, 11.782], [0.886, 10.04, 11.775], [5.06, 16.746, 11.769], [0.699, 4.144, 11.795], [4.889, 10.884, 11.827], [1.733, 17.622, 11.798], [6.111, 3.251, 12.134], [2.962, 9.987, 12.153], [-0.196, 16.734, 12.141], [2.114, 2.522, 12.185], [6.303, 9.266, 12.19], [3.148, 16.02, 12.188], [5.104, 20.212, 12.4], [4.061, 6.715, 12.38], [0.934, 13.474, 12.387], [0.34, 6.299, 12.429], [4.518, 13.042, 12.445], [1.371, 19.761, 12.449], [5.831, 5.326, 12.874], [2.696, 12.057, 12.862], [-0.483, 18.794, 12.851], [2.302, 6.122, 13.068], [-0.829, 12.922, 13.079], [3.344, 19.62, 13.075], [0.228, 1.97, 13.143], [4.415, 8.676, 13.155], [1.256, 15.46, 13.149], [3.137, 1.243, 13.397], [0.048, 8.018, 13.384], [4.145, 14.738, 13.434], [2.382, 10.115, 16.202], [6.196, 8.131, 16.212], [1.927, 14.024, 15.9], [5.75, 12.119, 16.102], [1.504, 18.325, 15.825], [5.548, 16.247, 15.736], [1.154, 22.46, 16.132], [5.074, 20.28, 16.023], [0.777, 26.353, 16.284], [4.53, 24.308, 16.21], [7.271, 10.254, 17.761], [3.841, 8.255, 17.887], [6.869, 14.329, 17.496], [3.378, 12.292, 17.729], [6.494, 18.264, 17.532], [3.045, 16.281, 17.214], [6.048, 22.347, 17.709], [2.607, 20.31, 17.523], [5.617, 26.422, 17.773], [2.193, 24.412, 17.926], [4.975, 10.57, 20.491], [1.521, 8.547, 20.491], [4.554, 14.616, 20.491], [1.101, 12.593, 20.491], [4.134, 18.662, 20.491], [0.68, 16.639, 20.491], [3.713, 22.708, 20.491], [0.259, 20.685, 20.491], [3.292, 26.754, 20.491], [-0.161, 24.731, 20.491], [2.532, 10.57, 22.002], [6.407, 8.547, 22.002], [2.112, 14.616, 22.002], [5.986, 12.593, 22.002], [1.691, 18.662, 22.002], [5.566, 16.639, 22.002], [1.27, 22.708, 22.002], [5.145, 20.685, 22.002], [0.85, 26.754, 22.002], [4.724, 24.731, 22.002], [7.418, 10.57, 24.273], [3.964, 8.547, 24.273], [6.997, 14.616, 24.273], [3.543, 12.593, 24.273], [6.576, 18.662, 24.273], [3.123, 16.639, 24.273], [6.156, 22.708, 24.273], [2.702, 20.685, 24.273], [5.735, 26.754, 24.273], [2.281, 24.731, 24.273], [4.975, 10.57, 25.783], [1.521, 8.547, 25.783], [4.554, 14.616, 25.783], [1.101, 12.593, 25.783], [4.134, 18.662, 25.783], [0.68, 16.639, 25.783], [3.713, 22.708, 25.783], [0.259, 20.685, 25.783], [3.292, 26.754, 25.783], [-0.161, 24.731, 25.783]]}, "structure_relaxed_by_DFT": {"cell_angstrom": [[7.328, 0.0, 0.0], [-2.103, 20.23, 0.0], [0.0, 0.0, 31.283]], "elements": ["O", "O", "O", "O", "O", "O", "O", "O", "O", "O", "O", "O", "Zr", "Zr", "Zr", "Zr", "Zr", "Zr", "Zr", "Zr", "Zr", "Zr", "Zr", "Zr", "O", "O", "O", "O", "O", "O", "O", "O", "O", "O", "O", "O", "O", "O", "O", "O", "O", "O", "O", "O", "O", "O", "O", "O", "Zr", "Zr", "Zr", "Zr", "Zr", "Zr", "Zr", "Zr", "Zr", "Zr", "Zr", "Zr", "O", "O", "O", "O", "O", "O", "O", "O", "O", "O", "O", "O", "O", "O", "O", "O", "O", "O", "O", "O", "O", "O", "O", "O", "Zr", "Zr", "Zr", "Zr", "Zr", "Zr", "Zr", "Zr", "Zr", "Zr", "Zr", "Zr", "O", "O", "O", "O", "O", "O", "O", "O", "O", "O", "O", "O", "Sb", "Sb", "Sb", "Sb", "Sb", "Sb", "Sb", "Sb", "Sb", "Sb", "Sb", "Sb", "Sb", "Sb", "Sb", "Sb", "Sb", "Sb", "Sb", "Sb", "Sb", "Sb", "Sb", "Sb", "Sb", "Sb", "Sb", "Sb", "Sb", "Sb", "Sb", "Sb", "Sb", "Sb", "Sb", "Sb", "Sb", "Sb", "Sb", "Sb", "Sb", "Sb", "Sb", "Sb", "Sb", "Sb", "Sb", "Sb", "Sb", "Sb", "Sb", "Sb", "Sb", "Sb", "Sb", "Sb", "Sb", "Sb", "Sb", "Sb"], "positions_angstrom": [[3.321, 3.567, 5.5], [0.177, 10.31, 5.5], [4.361, 17.054, 5.5], [6.253, 2.902, 5.769], [3.109, 9.646, 5.769], [-0.035, 16.389, 5.769], [1.007, 5.459, 5.839], [5.191, 12.203, 5.839], [2.047, 18.946, 5.839], [4.826, 6.27, 6.024], [1.682, 13.013, 6.024], [-1.461, 19.757, 6.024], [2.987, 5.273, 6.437], [-0.157, 12.016, 6.437], [4.027, 18.76, 6.437], [6.577, 4.881, 6.503], [3.433, 11.625, 6.503], [0.289, 18.368, 6.503], [4.346, 2.312, 6.693], [1.203, 9.055, 6.693], [5.387, 15.798, 6.693], [0.361, 1.599, 6.773], [4.546, 8.342, 6.773], [1.402, 15.086, 6.773], [5.783, 0.697, 7.093], [2.639, 7.441, 7.093], [-0.505, 14.184, 7.093], [2.43, 1.574, 7.156], [-0.713, 8.318, 7.156], [3.471, 15.061, 7.156], [4.626, 4.116, 7.619], [1.482, 10.86, 7.619], [-1.661, 17.603, 7.619], [0.308, 3.471, 7.751], [4.493, 10.214, 7.751], [1.349, 16.958, 7.751], [-0.534, 5.826, 8.326], [3.65, 12.57, 8.326], [0.506, 19.313, 8.326], [2.45, 5.175, 8.499], [-0.694, 11.918, 8.499], [3.491, 18.662, 8.499], [0.43, 0.945, 8.73], [4.614, 7.689, 8.73], [1.47, 14.432, 8.73], [4.364, 1.859, 8.908], [1.22, 8.602, 8.908], [5.405, 15.346, 8.908], [2.452, 0.882, 9.282], [-0.692, 7.625, 9.282], [3.492, 14.368, 9.282], [5.877, 0.402, 9.359], [2.733, 7.146, 9.359], [-0.41, 13.889, 9.359], [0.571, 4.445, 9.516], [4.755, 11.188, 9.516], [1.612, 17.932, 9.516], [4.005, 3.961, 9.656], [0.868, 10.709, 9.666], [5.046, 17.454, 9.657], [2.144, 2.977, 9.982], [6.329, 9.721, 9.987], [3.176, 16.46, 9.977], [6.026, 3.9, 10.166], [2.894, 10.635, 10.179], [-0.267, 17.393, 10.171], [0.857, 6.412, 10.372], [5.038, 13.152, 10.382], [1.893, 19.896, 10.382], [3.848, 5.772, 10.558], [0.702, 12.516, 10.567], [4.869, 19.252, 10.572], [6.153, 1.385, 11.139], [3.006, 8.117, 11.145], [-0.121, 14.873, 11.132], [1.817, 0.736, 11.261], [6.021, 7.478, 11.268], [2.874, 14.222, 11.27], [4.032, 3.283, 11.767], [0.895, 10.034, 11.76], [5.059, 16.734, 11.75], [0.683, 4.144, 11.767], [4.881, 10.882, 11.8], [1.72, 17.621, 11.771], [6.109, 3.243, 12.128], [2.97, 9.977, 12.153], [-0.2, 16.731, 12.147], [2.113, 2.534, 12.184], [6.311, 9.278, 12.192], [3.144, 16.035, 12.179], [5.119, 20.202, 12.402], [4.071, 6.7, 12.384], [0.942, 13.468, 12.389], [0.332, 6.304, 12.426], [4.509, 13.044, 12.439], [1.368, 19.762, 12.452], [5.815, 5.335, 12.842], [2.693, 12.05, 12.831], [-0.505, 18.798, 12.808], [2.301, 6.101, 13.016], [-0.828, 12.921, 13.026], [3.348, 19.606, 13.016], [0.223, 1.975, 13.118], [4.416, 8.669, 13.133], [1.253, 15.463, 13.124], [3.129, 1.24, 13.381], [0.046, 8.019, 13.374], [4.122, 14.73, 13.424], [2.388, 10.081, 16.128], [6.207, 8.103, 16.233], [1.975, 14.008, 15.771], [5.768, 12.053, 16.011], [1.549, 18.339, 15.677], [5.603, 16.246, 15.523], [1.201, 22.482, 16.122], [5.132, 20.287, 15.909], [0.808, 26.34, 16.295], [4.58, 24.305, 16.219], [7.302, 10.254, 17.706], [3.838, 8.261, 17.866], [6.875, 14.327, 17.296], [3.392, 12.275, 17.619], [6.536, 18.225, 17.356], [3.114, 16.288, 17.016], [6.088, 22.304, 17.658], [2.659, 20.3, 17.397], [5.657, 26.412, 17.772], [2.237, 24.41, 17.92], [4.969, 10.562, 20.398], [1.515, 8.539, 20.398], [4.548, 14.608, 20.398], [1.095, 12.585, 20.398], [4.128, 18.654, 20.398], [0.674, 16.631, 20.398], [3.707, 22.7, 20.398], [0.253, 20.678, 20.398], [3.286, 26.747, 20.398], [-0.167, 24.724, 20.398], [2.526, 10.562, 21.908], [6.401, 8.539, 21.908], [2.106, 14.608, 21.908], [5.98, 12.585, 21.908], [1.685, 18.654, 21.908], [5.559, 16.632, 21.908], [1.264, 22.701, 21.908], [5.139, 20.678, 21.908], [0.844, 26.747, 21.908], [4.718, 24.724, 21.908], [7.412, 10.562, 24.18], [3.958, 8.539, 24.18], [6.991, 14.608, 24.18], [3.537, 12.585, 24.18], [6.57, 18.654, 24.18], [3.117, 16.632, 24.18], [6.15, 22.701, 24.18], [2.696, 20.678, 24.18], [5.729, 26.747, 24.18], [2.275, 24.724, 24.18], [4.969, 10.562, 25.69], [1.515, 8.539, 25.69], [4.548, 14.608, 25.69], [1.095, 12.585, 25.69], [4.128, 18.654, 25.69], [0.674, 16.631, 25.69], [3.707, 22.7, 25.69], [0.253, 20.678, 25.69], [3.286, 26.747, 25.69], [-0.167, 24.724, 25.69]]}, "run_times": ["search of a film's placings with PET-MAD (168 atoms): 76 s on 16 vCPUs (AMD EPYC).", "r²SCAN+rVV10 relaxation of a slab, 5 runs (60 to 168 atoms): 75 to 788 s each on 16 vCPUs (AMD EPYC, Intel Xeon).", "r²SCAN+rVV10 levels of a slab (168 atoms): 250 s on 16 vCPUs (AMD EPYC)."]}